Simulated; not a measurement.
{"formula": "Cd8Te7Se", "space_group": "F-43m", "property": "point defect", "of": {"defect": "Li on Cd's site", "site": ["Cd", "16e", 0.6201, 0.6201, 0.6201]}, "method": {"name": "r²SCAN+rVV10 supercell at one k-point, searched from several starting structures in PBEsol, corrected for its size, and set against HSE06's band edges, with the energies of the states that are stable or nearly so from a larger supercell of 128 atoms", "program": "VASP 6.6.1, with our DFT code for the band edges and the permittivity, and pydefect 0.10.1 for the correction", "known_error": "Twenty-four acceptors' levels were 0.26 eV from measured ones on average, and mostly too deep; formation energies were 0.5 eV off for Schottky and Frenkel pairs, nearly all in halides, and a like calculation of neutral oxygen vacancies was 0.8 eV off; those tests had no larger supercell, with which 21 acceptors' error fell from 0.22 to 0.16 eV."}, "notes": ["Only the nearest neighbours are listed, so longer bonds may be left out. An element's sites are numbered in the order in which the structure lists them.", "The remaining notes are on the crystal's structure and ground state.", "Without spin–orbit coupling, a narrow gap in r²SCAN+rVV10 of a compound of Sb, Te, Hg or Tl can be too wide as well as too narrow.", "With spin–orbit coupling a gap in r²SCAN+rVV10 is usually too narrow, so it needn't be nearer the real one than the gap without."], "caution": "The crystal's structure or ground state is in some doubt; see the notes after the results.", "values": {"host_band_gap_eV": 1.4, "stable_charges": [0, -1], "transition_levels": [{"charges": "0/-1", "above_valence_band_eV": 0.08, "below_conduction_band_eV": 1.32, "kind": "shallow acceptor"}], "formation_energy_with_fermi_level_at_valence_band_top_eV": {"+1": 1.32, "0": 0.96, "-1": 1.04}, "formation_energy_with_fermi_level_in_mid_gap_eV": 0.34, "growth_for_these_energies": {"favours_the_defect": "most", "chemical_potentials_from_elements_at_0_K_eV": {"Li": -1.92, "Cd": -1.03}, "in_equilibrium_with": ["the phases into which the crystal would decompose, in its place", "elemental Te", "solid CdTe from the Materials Project", "solid Li₂Se from the Materials Project"]}}, "structure": {"cell": {"a": 12.931}, "sites": [["Cd", "16e", 0.1254, 0.1254, 0.1254], ["Cd", "16e", 0.6201, 0.6201, 0.6201], ["Te", "4a", 0, 0, 0], ["Te", "24g", 0.5011, 0.25, 0.25], ["Se", "4b", 0.5, 0.5, 0.5]], "relaxed_in": "r²SCAN+rVV10", "starting_structure": "an ordered model of a disordered alloy, made by putting other elements into a structure from the Materials Project or the Crystallography Open Database and relaxing it with the learned potential PET-OMat"}, "ground_state": {"method": "r²SCAN+rVV10", "program": "our DFT code", "energy_above_hull_meV_per_atom": 7, "magnetic_order": "none"}, "notes_on_the_results": {"notes": ["Charges from +1 to −1 were calculated, in a supercell of 64 atoms whose images lie 12.9 Å apart. There, at one mean-value k-point, away from Γ, VASP relaxed 20 defect structures with PBEsol, and then, with r²SCAN+rVV10, the best at each charge that the defect held. A relaxation stops, often at its first step in the second functional, once it is predicted to gain under 4 meV more in the first or 8 meV in the second, and that gain is counted. One that runs out of steps may have up to 50 meV left. The size correction (after Kumagai and Oba) uses a static permittivity of 10.5. Each of two sites of Cd had its own search through the charges. The numbers here are for the site Cd2, on which the defect costs least in r²SCAN+rVV10, to within 0.05 eV, at a charge of −1.", "Aligned by the mean electrostatic potential, HSE06's valence-band top lies 0.22 eV below r²SCAN+rVV10's, and its conduction-band bottom 0.21 eV above r²SCAN+rVV10's, whose gap is 0.97 eV with the supercell's settings. These values leave out spin–orbit coupling, which narrows the ground state's gap by 0.25 eV. Unless it is said below, a deep level stays put while those edges move, so its depth changes by that edge's shift.", "With r²SCAN+rVV10, VASP also relaxed the states that are stable or nearly so in a larger supercell, of 128 atoms whose images lie 18.3 Å apart, and corrected them likewise. That changed their energies by 0.00 eV at −1. The results include those changes, while the structures and any other state's energy are the first cell's. Counting from the valence-band top, the first cell alone gave (0/−1) shallow, about 0.076 eV from the valence-band top by a hydrogen-like model.", "The level (0/−1) is shallow: no deeper state of its hole was found by a search that began in PBEsol, and a hydrogen-like model with a calculated band mass of 0.61 free-electron masses binds it by roughly 0.076 eV. No positive state was found to be stable in the gap (though the crossing (+1/−1) lies only 0.14 eV inside the valence band).", "At a charge of −1, it has 1 Se at 2.56 Å and 3 Te at 2.78 Å, where Cd had 1 Se at 2.69 Å and 3 Te at 2.83 Å.", "At a charge of +1 it or the atoms near it can rearrange, but the best such structure that was found misses being stable by 0.36 eV where it comes nearest: it has 1 Se at 2.45 Å and 3 Te at 2.69 to 2.87 Å, where Cd had 1 Se at 2.69 Å and 3 Te at 2.83 Å, and lies 0.7 Å off the site, and 2 Te atoms have moved 0.8 to 1.0 Å off their sites.", "These energies put the crystal 7 meV per atom above its competing phases of other formulas, which is within the functional's error, so it is taken as level with them, which narrows the chemical potentials' range or fixes them.", "The levels on the other site are only for information, and are from r²SCAN+rVV10's energies in the first supercell, counted from HSE06's valence-band top. On Cd1 it costs 0.12 eV more in mid-gap, and has (0/−1) shallow, about 0.076 eV from the valence-band top by a hydrogen-like model.", "With the Fermi level less than 0.35 eV below the conduction-band bottom its energy is below zero, so it would form until it had pushed the Fermi level back.", "The remaining notes are on the crystal's structure and ground state.", "The ground state's band edges weren't searched for again with spin–orbit coupling, so its gap with that may be too wide."]}, "run_times": {"this_property": ["Our DFT code, r²SCAN single point, 2 runs (16 atoms): 13 s (16 k-points) and 24 s (4×4×4 k-mesh) on 4 vCPUs (AMD EPYC).", "Our DFT code, r²SCAN single point with band energies, 3 runs (16 atoms): from 15 s (16 k-points, bands at 2 k-points) to 37 s (16 k-points, bands at 22 k-points) on 4 vCPUs (AMD EPYC), summing to 67 s.", "Our DFT code, HSE06 single point with band energies (16 atoms, 3×3×3 k-mesh, bands at 1 k-point): 1.8 min on 16 vCPUs (AMD EPYC).", "Our DFT code, r²SCAN DFPT Γ-point phonons, permittivity and Born charges with their ground state (16 atoms, 4×4×4 k-mesh, 6×6×6 k-mesh for the density and further k-points of its own for the field's response): 3.1 min on 16 vCPUs (AMD EPYC).", "pydefect, finite-size charge corrections, 19 runs: 2 to 3 s each on 4 vCPUs (AMD EPYC), summing to 44 s.", "Its runs, timed or not, include those on the perfect crystal, and any on an element, but not those behind its hull of competing phases."]}}